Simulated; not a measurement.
{"formula": "C18H22Cl4N10O3Re2", "space_group": "C2/m", "property": "orbital make-up of the electronic states", "method": {"name": "r²SCAN+rVV10, with Löwdin's projections of the states", "program": "our DFT code", "known_error": "In our tests on 61 crystals, our DFT code and VASP agreed within 0.05 eV on a centre and 1 point on a share nine times in ten, but another choice of orbitals often changes a share by 10 to 60% of itself, and typically moves a centre by 0.1 eV, or by 0.3 for an early metal's d and 0.7 for a metal's p."}, "notes": ["Our DFT code projects the states on free atoms' orbitals, made orthogonal by Löwdin's method, and our own script averages over energy, so counts and shares are approximate.", "A shell's centre is the mean energy of the middle 80% of its filled states, over all its element's atoms, and its marks are the means around their 10% and 90% points. Its count includes its share of the bonds, so a formally empty shell has one too.", "Energies are from the valence-band top, and states are counted down to −12 eV. A shell may have gaps between its marks, so its centre is a mean and needn't be a level. Weight in a distant band can pull a mark far out, and the centre too.", "The shares of the highest filled and the lowest empty state are means over any states that are degenerate with them. Those within 0.3 eV can differ, since a flatter band nearby can outweigh that state.", "The rest of the states lies in shells that aren't named, such as most elements' outer s, or in no orbital, as between the atoms. Most metals' empty p shells aren't projected on, so their neighbours' counts and shares take in part of that weight.", "These states are calculated without spin–orbit coupling, which would split Re 5d."], "caution": "Some of these results are doubtful; see the notes after them.", "structure": {"cell": {"a": 14.939, "b": 10.677, "c": 8.489, "beta": 95.77}, "sites": [["Re", "4i", 0.1257, 0, 0.9696], ["C", "4i", 0.0955, 0, 0.356], ["C", "4i", 0.3861, 0, 0.3225], ["C", "4i", 0.4578, 0, 0.2203], ["C", "8j", 0.156, 0.2164, 0.3876], ["C", "8j", 0.1632, 0.257, 0.1345], ["C", "8j", 0.1754, 0.3104, 0.2844], ["O", "2a", 0, 0, 0], ["O", "4i", 0.2388, 0, 0.9588], ["N", "4i", 0.3295, 0, 0.4058], ["N", "8j", 0.1355, 0.1131, 0.3014], ["N", "8j", 0.1376, 0.1374, 0.1446], ["H", "4i", 0.0239, 0, 0.3162], ["H", "4i", 0.1056, 0, 0.4851], ["H", "4i", 0.4773, 0, 0.7079], ["H", "8j", 0.0467, 0.4159, 0.8531], ["H", "8j", 0.1548, 0.2152, 0.5144], ["H", "8j", 0.1726, 0.2965, 0.0205], ["H", "8j", 0.1976, 0.4035, 0.3156], ["Cl", "8j", 0.093, 0.1601, 0.7719]], "relaxed_in": "r²SCAN+rVV10", "starting_structure": "a measured one from the Crystallography Open Database"}, "values": {"filled_shells": {"Re 5d": {"electrons_per_atom": 4.7, "centre_eV": -3.75, "lower_mark_eV": -7.0, "upper_mark_eV": 0.0}, "C 2p": {"electrons_per_atom": 2.8, "centre_eV": -5.98, "lower_mark_eV": -10.2, "upper_mark_eV": -2.1}, "O 2p": {"electrons_per_atom": 4.7, "centre_eV": -4.14, "lower_mark_eV": -6.7, "upper_mark_eV": -2.3}, "N 2p": {"electrons_per_atom": 3.2, "centre_eV": -5.76, "lower_mark_eV": -10.9, "upper_mark_eV": -2.2}, "H 1s": {"electrons_per_atom": 0.7, "centre_eV": -7.03, "lower_mark_eV": -10.4, "upper_mark_eV": -4.7}, "Cl 3p": {"electrons_per_atom": 5.5, "centre_eV": -2.7, "lower_mark_eV": -4.4, "upper_mark_eV": -1.6}}, "shares_within_0.3_eV_of_the_valence_band_top_percent": {"Re 5d": 68, "Cl 3p": 23, "C 2p": 4, "N 2p": 2, "H 1s": 1, "the rest": 2}, "shares_within_0.3_eV_of_the_conduction_band_bottom_percent": {"Re 5d": 57, "O 2p": 27, "C 2p": 7, "Cl 3p": 4, "N 2p": 2, "the rest": 3}, "shares_of_the_highest_filled_state_percent": {"Re 5d": 68, "Cl 3p": 23, "C 2p": 4, "N 2p": 2, "the rest": 2}, "shares_of_the_lowest_empty_state_percent": {"Re 5d": 56, "O 2p": 27, "C 2p": 7, "Cl 3p": 4, "N 2p": 2, "H 1s": 1, "the rest": 3}}, "ground_state": {"method": "r²SCAN+rVV10", "program": "our DFT code", "energy_above_hull_meV_per_atom": 286, "magnetic_order": "none"}, "notes_on_the_results": {"notes": ["What a shell has below the lowest energy that is counted, as in the 2s bands of N, O and F, is left out, so its count can be short. That limit may run through a band here, so the marks and centres of C 2p, N 2p and H 1s may depend on it.", "The remaining notes are on the crystal's structure and ground state.", "In our tests on crystals of molecules, so narrow a gap in r²SCAN+rVV10 was typically 25 to 40% narrower than HSE06's."]}, "run_times": {"this_property": ["Our DFT code, r²SCAN+rVV10 single point with density of states (59 atoms, 3×3×3 k-mesh, 7×7×7 k-mesh for the density of states): 83 s on 16 vCPUs (AMD EPYC)."]}}